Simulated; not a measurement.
{"formula": "Cs3BSe3O12", "space_group": "P2_1/c", "property": "Bader charges", "method": {"name": "r²SCAN, with Bader's analysis of the density", "program": "our DFT code", "known_error": "In our tests on over 100 crystals, our DFT code's and VASP's mean charges of an element differed by 0.01 e in the median, and by about 0.3 e at most, in perchlorates, where our DFT code's match a calculation with all the electrons."}, "notes": ["Sites are numbered by element in the order of the structure's list, and are given only where an element's atoms differ by 0.05 e or more.", "A Bader charge is not an oxidation state: in a salt it's usually smaller, and in an alloy it also counts how the atoms share the space.", "Our own script averages the atoms' charges, and gives any maximum of the density on a bond between two like atoms of a non-metal or metalloid to those atoms.", "The remaining notes are on the crystal's structure and ground state.", "The gap in r²SCAN is typically 20 to 30% too narrow, by our tests."], "values": {"mean_charges_e": {"Cs": 0.92, "B": 2.44, "Se": 2.92, "O": -1.16}, "charges_of_unlike_sites_e": {"O1": -1.07, "O2": -1.26, "O3": -1.26, "O4": -1.06, "O5": -1.32, "O6": -1.33, "O7": -1.12, "O8": -1.11, "O9": -1.12, "O10": -1.11, "O11": -1.11, "O12": -1.1}, "mean_basin_volumes_Å3": {"Cs": 36.8, "B": 1.2, "Se": 8.6, "O": 17.6}}, "structure": {"cell": {"a": 11.483, "b": 8.046, "c": 15.842, "beta": 101.25}, "sites": [["Cs", "4e", 0.0369, 0.223, 0.4525], ["Cs", "4e", 0.3659, 0.0718, 0.1982], ["Cs", "4e", 0.3748, 0.7085, 0.9411], ["B", "4e", 0.1583, 0.0503, 0.7693], ["Se", "4e", 0.0088, 0.7051, 0.312], ["Se", "4e", 0.3149, 0.5722, 0.1675], ["Se", "4e", 0.3356, 0.1737, 0.9052], ["O", "4e", 0.0658, 0.075, 0.142], ["O", "4e", 0.078, 0.1959, 0.7722], ["O", "4e", 0.0887, 0.6059, 0.2466], ["O", "4e", 0.0876, 0.6643, 0.876], ["O", "4e", 0.2241, 0.0319, 0.8568], ["O", "4e", 0.2237, 0.0817, 0.7018], ["O", "4e", 0.2287, 0.6638, 0.0873], ["O", "4e", 0.2769, 0.142, 0.3919], ["O", "4e", 0.3584, 0.1073, 0.0037], ["O", "4e", 0.3604, 0.6937, 0.249], ["O", "4e", 0.4181, 0.0385, 0.6381], ["O", "4e", 0.4478, 0.151, 0.8582]], "relaxed_in": "r²SCAN", "starting_structure": "a calculated one from the Materials Project"}, "ground_state": {"method": "r²SCAN", "program": "our DFT code", "energy_above_hull_meV_per_atom": 0, "magnetic_order": "none"}, "notes_on_the_results": {"notes": ["The basins leave out 3% of the cell, where the density is under 0.001 electrons per bohr³."]}, "run_times": {"this_property": ["Our DFT code, r²SCAN single point with Bader charges (76 atoms, 36 k-points): 1.9 min on 16 vCPUs (AMD EPYC)."]}}